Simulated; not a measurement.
{"formula": "SrPtP2", "space_group": "P2/m", "property": "optical response and colour of a metal", "method": {"name": "r²SCAN", "program": "dft", "known_error": "In our tests on 21 metals, its reflectance near 633 nm missed the measured one by 4 percentage points in the median, but by 19 to 28 in copper, TiN and AuAl₂, and in an earlier test by 38 in VN."}, "notes": ["The spectrum is that of independent particles, without local fields or spin–orbit coupling. The free electrons' damping isn't calculated, but taken as 0.1 eV. The transitions between bands are smeared by 0.1 eV, and their lifetimes, which would smooth peaks and dips, are left out.", "A reflectance is a flat surface's at normal incidence, and the colour is that of its mirror reflection in daylight. They and ε are means over polarisations. The film is free-standing and has that mean ε, and the sunlight is AM1.5G. The sphere is far smaller than the wavelength, and a value for a range is a mean over photon energy. The dip is the lowest clear local minimum from 390 to 750 nm, and its place is only rough.", "The lowest plasmon is taken as the first energy at which ε₁ rises through zero with an ε₂ under 2, or under 5 if that zero is sharp. The strongest peak of energy loss can lie far higher. Over 8 eV ε₁ often grazes zero, so the plasmon can be many eV wide, and another zero could have counted. Its energy hasn't been tested against measurement."], "values": {"unscreened_plasma_energy_of_free_electrons_eV": 1.95, "least_unscreened_plasma_energy_over_polarisations_eV": 1.22, "polarisation_of_plasmon_and_onset": "in the direction in which the crystal conducts best", "lowest_plasmon_eV": 15.77, "interband_onset_eV": 0.7, "reflectance_percent": {"450 nm": 40, "550 nm": 40, "633 nm": 44, "650 nm": 43}, "permittivity_at_633_nm": {"ε1": 11, "ε2": 18}, "dip_in_reflectance": {"wavelength_nm": 520, "reflectance_percent": 36}, "interband_ε2": {"0.5 eV": 4.6, "0.75 eV": 3.6, "1 eV": 3.1, "1.25 eV": 4.4, "1.5 eV": 9.9, "2 eV": 18, "3 eV": 11, "5 eV": 7.0}, "colour_CIELAB": {"L*": 70, "a*": 6, "b*": 1, "C*": 6}, "sunlight_absorbed_by_an_opaque_piece_percent": 62, "daylight_through_a_10_nm_film_percent": 33, "width_of_hyperbolic_range_eV": 0.0, "absorption_of_a_small_sphere_in_water_um2_per_um3": {"400 to 700 nm": 11, "700 to 1350 nm": 2.3}, "mean_interband_ε2_from_800_to_2500_nm": 4.8}, "structure": {"cell": {"a": 4.572, "b": 3.893, "c": 4.917, "beta": 96.66}, "sites": [["Sr", "1a", 0, 0, 0], ["Pt", "1g", 0.5, 0, 0.5], ["P", "2n", 0.2315, 0.5, 0.6071]], "relaxed_in": "r²SCAN", "starting_structure": "a calculated one from the Alexandria database"}, "ground_state": {"method": "r²SCAN", "program": "dft", "energy_above_hull_meV_per_atom": 48, "magnetic_order": "none"}, "notes_on_the_results": {"notes": ["The free electrons' plasma energy is 1.95 eV (2.2 along b, 2.2 nearly perpendicular to the bc plane and 1.2 at 3° from c). The plasmon is given for light polarised in the direction in which the crystal conducts best. That polarisation's ε₁ first rises through zero at 0.49 eV, but with an ε₂ of 4.6 that is too damped to count as a plasmon. With such a loss a zero counts only if its width is under a fifth of its energy, and this one's width is 0.11 eV, which depends on the assumed damping. The lowest zero that is sharp, or has little loss, is the plasmon at 15.77 eV.", "Up to 8 eV, the mean ε₂ of the transitions between bands has local peaks of 18 at 2.0 eV and 13 at 2.8 eV. For light polarised in the direction in which the crystal conducts best, the ε₂ of the transitions between bands first reaches 1 at 0.70 eV. A clear window, in which it stays under 1 just above the plasmon, is looked for only where the plasmon lies under 5 eV.", "At 633 nm, by axis, ε is 9.0 + 4.5i at 5° from c, 12 + 29i along b and 13 + 19i nearly perpendicular to the bc plane. Depending on the polarisation, the reflectance runs from 28 to 55%, a contrast of 28 points by the unrounded values.", "The absorption of a small sphere of it in water has no strong, clear peak between 0.5 and 5 eV, but rises to 41 μm² per μm³ by 5 eV. The sphere's plasmon needs ε₁ near −3.5 and a small ε₂.", "From 6.01 eV to 8 eV, the highest that is looked at, ε₁ is negative for one polarisation and positive for another, and that is the widest of several such stretches. But to count as hyperbolic it has to be larger in size than ε₂ in both, and no such range is 0.05 eV wide. Within that stretch it comes nearest at 7.53 eV, where ε is −2.2 + 6.4i along b and 2.5 + 7.3i nearly perpendicular to the ab plane."]}, "run_times": {"this_property": ["r²SCAN single point with independent-particle optics (4 atoms, 672 k-points, 336-point k-mesh for the optics, 56 bands, k·p interpolation between the k-points): 43 s on 4 vCPUs (AMD EPYC)."]}}